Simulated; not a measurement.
{"formula": "Th2RuIr3Si4", "space_group": "P-4m2", "property": "Bader charges", "method": {"name": "r²SCAN, with Bader's analysis of the density", "program": "our DFT code", "known_error": "In our tests on over 100 crystals, our DFT code's and VASP's mean charges of an element differed by 0.01 e in the median, and by about 0.3 e at most, in perchlorates, where our DFT code's match a calculation with all the electrons."}, "notes": ["Sites are numbered by element in the order of the structure's list, and are given only where an element's atoms differ by 0.05 e or more.", "A Bader charge is not an oxidation state: in a salt it's usually smaller, and in an alloy it also counts how the atoms share the space.", "Our own script averages the atoms' charges, and gives any maximum of the density on a bond between two like atoms of a non-metal or metalloid to those atoms.", "Electrons between the atoms, as in an electride, count as an atom's unless the density has a maximum there.", "The values leave out spin–orbit coupling."], "values": {"mean_charges_e": {"Th": 1.96, "Ru": -0.86, "Ir": -2.0, "Si": 0.74}, "charges_of_unlike_sites_e": {"Ir1": -1.66, "Ir2": -2.17, "Si1": 0.81, "Si2": 0.8, "Si3": 0.67}, "mean_basin_volumes_Å3": {"Th": 20.2, "Ru": 18.4, "Ir": 22.9, "Si": 11.4}}, "structure": {"cell": {"a": 4.212, "c": 9.767}, "sites": [["Th", "2g", 0, 0.5, 0.2544], ["Ru", "1a", 0, 0, 0], ["Ir", "1b", 0.5, 0.5, 0], ["Ir", "2g", 0, 0.5, 0.6267], ["Si", "1c", 0.5, 0.5, 0.5], ["Si", "1d", 0, 0, 0.5], ["Si", "2g", 0, 0.5, 0.8757]], "relaxed_in": "r²SCAN", "starting_structure": "a calculated one from the Alexandria database"}, "ground_state": {"method": "r²SCAN", "program": "our DFT code", "energy_above_hull_meV_per_atom": 0, "magnetic_order": "none"}, "run_times": {"this_property": ["Our DFT code, r²SCAN single point with Bader charges (10 atoms, 576 k-points): 1.8 min on 4 vCPUs (Intel Xeon)."]}}